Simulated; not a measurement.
{"material": "amorphous Hf₅₇Zr₁₉Sc₁₆Ti₈ oxide", "family": "amorphous high-κ oxides", "design": {"base": "Hf", "second": "Zr", "second_percent": 19, "third": "Ti", "third_percent": 8, "fourth": "Sc", "fourth_percent": 16, "nitrogen": 0}, "nominal_atomic_percent": {"Hf": 19.52, "O": 65.75, "Sc": 5.48, "Ti": 2.74, "Zr": 6.51}, "method": "One cell of this glass, which learned potentials quenched from the melt and DFT then relaxed. One cell's values scatter about the glass's. Springs kept the hot anions from pairing. So fast a quench leaves more disorder than a real glass has, and the composition may really crystallise or unmix. VASP then calculated the cells in r²SCAN+rVV10 at one k-point, without spin. A cell counts as relaxed if no force is over 0.15 eV/Å. A learned potential proposes how the ions follow a strain or a field, and directions in which it slides are pinned. That can leave one cell's modulus a fifth too high. The moduli are Voigt's averages, an upper bound. Neighbours are counted within 1.32 times the cation's usual distance to its three nearest anions, and their means are over the cations. The mean bond length averages each kind of bond's median. The formation energy is from the elements' crystals and molecules, whose runs had their own cutoff and k-meshes, with no correction. The electrons' responses are plain r²SCAN's. The spectrum is of independent electrons on a finer mesh, with the empty bands raised by HSE06's shift. Tauc's line is fitted where α is 30,000 to 200,000 per cm, and no gap is given where it ends well below the cells' lowest transitions. The index is at 633 nm, from ε∞ in a finite field, with that spectrum's dispersion.", "check_against_measurements": {"summary": "Against measurements on dense films and bulk glasses of oxides and oxynitrides, this method's mean error, and its root-mean-square error in a change, were: density 1% low and 5% (45 cases); Young's modulus 18% low and 21% (29 cases); index 1% high and 3% (34 cases); dielectric constant κ 3% low and 37% (76 cases); Tauc gap 13% low and 23% (31 cases, and 1 with no value). Over amorphous materials of all sorts, they were 1% high and 2% for 50 bond lengths, and 1% high and 13% for 53 coordination numbers. No formation energy or thermal conductivity was compared.", "properties": {"density": {"bar": "met", "least_change_taken_as_resolved": "12%"}, "Young's modulus": {"bar": "missed, with an error in a change of 21% (23% among films), against a bar of 11% and 64% for predicting no change", "least_change_taken_as_resolved": "26%"}, "refractive index": {"bar": "missed, with an error in a change of 4.1% among films, against a bar of 3.5% and 19% for predicting no change", "least_change_taken_as_resolved": "7%"}, "dielectric constant κ": {"bar": "missed, with an error in a change of 37% (45% among films), against a bar of 15% and 90% for predicting no change", "least_change_taken_as_resolved": "57%"}, "Tauc gap": {"bar": "missed, with an error in a change of 23%, against a bar of 9% and 39% for predicting no change", "least_change_taken_as_resolved": "26%"}, "mean bond length": {"bar": "missed, with an error in a change of 2.7% among films, against a bar of 2% and 22% for predicting no change", "least_change_taken_as_resolved": "4%"}, "mean coordination number": {"bar": "missed, with an error in a change of 13% (15% among films), against a bar of 10% and 69% for predicting no change", "least_change_taken_as_resolved": "17%"}}}, "atoms_in_the_cell": {"Hf": 19, "O": 64, "Sc": 4, "Ti": 3, "Zr": 7}, "density_g_per_cm3": 7.354, "youngs_modulus_gpa": 149.58, "mean_coordination": 6.242, "mean_bond_length_angstrom": 2.087, "formation_energy_ev_per_atom": -3.683, "static_dielectric_constant": 18.904, "refractive_index": 2.115, "tauc_gap_ev": 4.435, "bulk_modulus_gpa": 137.435, "shear_modulus_gpa": 56.719, "electronic_dielectric_constant": 4.329, "hse06_gap_between_levels_at_gamma_ev": 4.633, "failures": [], "structure_from_the_learned_potential": {"cubic_cell_side_angstrom": 10.688, "positions_angstrom": {"Hf": [[0.688, 0.439, 6.474], [3.39, 8.615, 7.686], [3.082, 3.397, 7.195], [8.029, 7.99, 3.071], [4.725, 0.053, 1.459], [1.088, 3.692, 9.882], [0.627, 5.831, 6.955], [8.607, 3.009, 6.181], [1.316, 3.306, 4.492], [2.308, 1.937, 1.874], [1.001, 7.768, 9.879], [6.056, 0.861, 7.481], [6.482, 2.891, 1.784], [10.422, 8.236, 5.081], [9.805, 2.654, 1.336], [2.802, 9.301, 3.673], [5.039, 5.707, 9.8], [7.854, 3.671, 9.362], [7.741, 6.118, 7.004]], "O": [[0.732, 7.67, 1.268], [9.629, 9.519, 3.663], [1.826, 7.115, 7.936], [2.316, 10.344, 7.486], [6.576, 0.852, 2.208], [0.77, 1.869, 0.269], [4.478, 1.9, 6.506], [2.518, 2.242, 8.931], [7.059, 1.833, 5.437], [7.895, 2.177, 0.272], [9.754, 6.97, 3.569], [7.642, 4.657, 5.347], [5.971, 9.847, 0.274], [9.565, 6.789, 6.377], [0.561, 2.392, 2.861], [7.42, 6.054, 2.953], [1.247, 6.964, 5.37], [6.179, 6.716, 5.783], [10.043, 7.902, 8.836], [3.065, 2.368, 3.795], [1.324, 9.646, 4.992], [6.808, 5.331, 8.685], [5.111, 9.748, 8.008], [9.736, 3.716, 10.189], [2.61, 8.982, 9.561], [2.034, 4.867, 3.407], [8.996, 4.504, 7.647], [3.807, 8.991, 1.724], [4.012, 4.265, 8.818], [10.444, 4.726, 1.948], [7.779, 10.528, 7.183], [8.045, 9.886, 9.546], [1.114, 5.712, 10.302], [0.356, 9.758, 10.485], [3.608, 6.078, 0.691], [2.101, 4.718, 5.923], [5.953, 8.437, 3.287], [2.414, 3.701, 0.804], [7.592, 2.397, 7.905], [1.645, 10.508, 2.438], [9.512, 0.651, 1.616], [4.55, 4.525, 5.824], [4.201, 0.088, 3.487], [7.788, 8.607, 5.029], [9.939, 9.553, 6.532], [4.746, 5.957, 3.528], [5.787, 3.369, 3.647], [3.891, 8.337, 5.472], [5.504, 1.538, 9.265], [1.732, 2.153, 6.12], [0.112, 0.789, 8.311], [8.519, 8.921, 1.389], [3.155, 0.74, 0.309], [1.175, 4.175, 7.991], [10.169, 4.133, 5.062], [5.863, 10.392, 5.416], [4.685, 7.271, 8.615], [7.509, 7.911, 7.959], [9.729, 1.429, 5.588], [2.643, 7.348, 3.075], [8.323, 3.293, 2.641], [4.547, 2.207, 1.523], [5.991, 7.136, 0.294], [6.061, 4.026, 0.102]], "Sc": [[8.203, 10.672, 5.29], [6.156, 8.605, 9.375], [4.185, 2.602, 10.143], [3.013, 6.111, 4.695]], "Ti": [[5.833, 8.561, 5.12], [8.875, 9.138, 8.113], [5.812, 5.033, 4.694]], "Zr": [[1.648, 5.818, 1.66], [7.828, 0.048, 0.632], [4.994, 1.671, 4.564], [10.637, 9.604, 1.777], [1.691, 0.275, 9.474], [4.739, 7.237, 1.902], [9.116, 5.028, 3.464]]}}, "structure_relaxed_by_dft": {"cubic_cell_side_angstrom": 10.668, "positions_angstrom": {"Hf": [[0.697, 0.434, 6.466], [3.356, 8.563, 7.669], [3.094, 3.369, 7.181], [8.0, 7.993, 3.051], [4.733, 0.05, 1.46], [1.104, 3.676, 9.853], [0.58, 5.754, 6.89], [8.592, 3.007, 6.184], [1.327, 3.311, 4.489], [2.313, 1.923, 1.885], [0.975, 7.739, 9.838], [6.038, 0.844, 7.495], [6.486, 2.887, 1.778], [10.385, 8.223, 5.074], [9.8, 2.657, 1.339], [2.806, 9.29, 3.667], [5.026, 5.685, 9.791], [7.858, 3.678, 9.349], [7.712, 6.117, 6.997]], "O": [[0.721, 7.651, 1.253], [9.567, 9.517, 3.656], [1.774, 7.092, 7.891], [2.308, 10.313, 7.471], [6.583, 0.853, 2.199], [0.78, 1.867, 0.279], [4.476, 1.857, 6.527], [2.531, 2.226, 8.919], [7.06, 1.843, 5.41], [7.895, 2.192, 0.271], [9.729, 6.975, 3.543], [7.646, 4.656, 5.335], [5.979, 9.796, 0.296], [9.522, 6.797, 6.365], [0.562, 2.395, 2.869], [7.393, 6.048, 2.96], [1.214, 6.923, 5.332], [6.152, 6.694, 5.774], [9.975, 7.894, 8.835], [3.075, 2.388, 3.801], [1.308, 9.619, 4.97], [6.801, 5.329, 8.675], [5.094, 9.71, 7.987], [9.735, 3.718, 10.172], [2.595, 8.945, 9.541], [2.043, 4.863, 3.4], [9.002, 4.513, 7.64], [3.802, 8.978, 1.725], [4.001, 4.244, 8.81], [10.424, 4.721, 1.957], [7.764, 10.521, 7.138], [8.002, 9.899, 9.497], [1.113, 5.692, 10.27], [0.35, 9.743, 10.46], [3.606, 6.049, 0.69], [2.147, 4.71, 5.912], [5.933, 8.435, 3.285], [2.419, 3.683, 0.807], [7.56, 2.411, 7.887], [1.635, 10.492, 2.44], [9.5, 0.655, 1.608], [4.599, 4.43, 5.827], [4.183, 0.109, 3.481], [7.767, 8.586, 5.028], [9.921, 9.55, 6.523], [4.73, 5.951, 3.535], [5.788, 3.378, 3.624], [3.864, 8.307, 5.455], [5.519, 1.49, 9.306], [1.743, 2.141, 6.104], [0.12, 0.823, 8.298], [8.509, 8.906, 1.365], [3.156, 0.734, 0.32], [1.175, 4.142, 7.956], [10.19, 4.19, 5.116], [5.842, 10.384, 5.401], [4.658, 7.238, 8.589], [7.462, 7.912, 7.919], [9.723, 1.447, 5.574], [2.636, 7.341, 3.053], [8.319, 3.292, 2.653], [4.551, 2.199, 1.532], [5.983, 7.112, 0.295], [6.05, 4.017, 0.1]], "Sc": [[8.198, 0.012, 5.244], [6.13, 8.575, 9.362], [4.189, 2.588, 10.139], [2.999, 6.126, 4.687]], "Ti": [[5.834, 8.557, 5.128], [8.836, 9.134, 8.078], [5.807, 5.014, 4.68]], "Zr": [[1.64, 5.804, 1.65], [7.818, 0.06, 0.613], [4.987, 1.694, 4.569], [10.614, 9.585, 1.765], [1.693, 0.273, 9.459], [4.723, 7.221, 1.903], [9.094, 5.033, 3.483]]}}, "run_times": ["melt and quench on the learned potential PET-MAD-S 1.6 (with VASP's single points, to correct its pressure), 6 runs (97 to 102 atoms): 8,510 to 12,440 s each on 4 vCPUs (AMD EPYC).", "r²SCAN+rVV10 relaxation in VASP, 6 runs (97 to 102 atoms): 313 to 1,542 s each on 16 vCPUs (AMD EPYC, Intel Xeon).", "r²SCAN response to a field in VASP, 4 runs (97 to 102 atoms): 958 to 5,210 s each on 16 vCPUs (AMD EPYC, Intel Xeon).", "r²SCAN+rVV10 force constants in VASP, 4 runs (97 to 102 atoms): 626 to 1,253 s each on 16 vCPUs (AMD EPYC, Intel Xeon).", "r²SCAN+rVV10 elastic constants in VASP, 5 runs (97 to 102 atoms): 1,237 to 1,723 s each on 16 vCPUs (AMD EPYC).", "HSE06 levels in VASP, 4 runs (97 to 102 atoms): 177 to 381 s each on 16 vCPUs (AMD EPYC, Intel Xeon).", "r²SCAN optical spectrum in VASP, 4 runs (97 to 102 atoms): 789 to 1,030 s each on 16 vCPUs (AMD EPYC).", "r²SCAN+rVV10 elastic constants in VASP, with no result: 2,462 s on 16 vCPUs (AMD EPYC)."]}